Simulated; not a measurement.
{"formula": "SrZr2F10", "space_group": "C2/c", "property": "electric field gradients and quadrupole couplings", "method": {"name": "r²SCAN", "program": "dft", "known_error": "In our tests on 74 crystals, 83 quadrupole couplings of various elements lay typically 10% from the measured ones, and within 25% four times in five, though small ones can be far off."}, "notes": ["The gradients are for atoms at rest. Vzz is the tensor's principal value of largest size. A coupling is the size of eQVzz/h, for the isotope's tabulated quadrupole moment Q (Stone, IAEA, INDC(NDS)-0833, 2021). A site's number counts its element's sites in the structure's order.", "The remaining notes are on the crystal's structure and ground state.", "The gap of a halide in r²SCAN is typically 25 to 35% too narrow, by our tests."], "structure": {"cell": {"a": 5.801, "b": 15.696, "c": 8.803, "beta": 106.2}, "sites": [["Sr", "4e", 0, 0.0732, 0.25], ["Zr", "8f", 0.1866, 0.3487, 0.0855], ["F", "4e", 0, 0.3127, 0.25], ["F", "4e", 0, 0.8031, 0.25], ["F", "8f", 0.1325, 0.3634, 0.5693], ["F", "8f", 0.134, 0.2116, 0.0699], ["F", "8f", 0.1906, 0.0595, 0.0293], ["F", "8f", 0.2441, 0.4454, 0.2367]], "relaxed_in": "r²SCAN", "starting_structure": "a guess, made by putting other elements into another crystal's structure, and relaxing or resizing it with learned potentials"}, "values": {"sites": {"Sr": {"Vzz_1e21_V_per_m2": -3.44, "asymmetry": 0.31, "Vzz_axis": "at 56° to its shortest bond (to F)", "isotope": "87Sr", "quadrupole_coupling_size_MHz": 25.4, "highest_NQR_line_MHz": 4.2}, "Zr": {"Vzz_1e21_V_per_m2": 4.7, "asymmetry": 0.34, "isotope": "91Zr", "quadrupole_coupling_size_MHz": 20.0, "highest_NQR_line_MHz": 5.87}, "F1": {"Vzz_1e21_V_per_m2": 7.87, "asymmetry": 0.25}, "F2": {"Vzz_1e21_V_per_m2": 6.62, "asymmetry": 0.02}, "F3": {"Vzz_1e21_V_per_m2": 4.26, "asymmetry": 0.4}, "F4": {"Vzz_1e21_V_per_m2": 4.34, "asymmetry": 0.64}, "F5": {"Vzz_1e21_V_per_m2": 4.37, "asymmetry": 0.48}, "F6": {"Vzz_1e21_V_per_m2": 5.12, "asymmetry": 0.6}}}, "ground_state": {"method": "r²SCAN", "program": "dft", "energy_above_hull_meV_per_atom": 26, "magnetic_order": "none"}, "run_times": {"this_property": ["r²SCAN single point with electric field gradients (26 atoms, 120 k-points): 11 s on 16 vCPUs (AMD EPYC)."]}}